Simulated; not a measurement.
{"formula": "Rb2ThF6", "space_group": "P-62m", "property": "lattice thermal conductivity", "of": {"temperature_K": 600}, "method": {"name": "the phonons' Boltzmann equation with three-phonon, four-phonon and isotope scattering, and wave-like tunnelling between branches, on forces from r²SCAN", "program": "The DFT code, phono3py 4.13 and FourPhonon 1.3, with our own scripts for the force constants", "known_error": "In our tests near 300 K, some in PBEsol, crystals that were too anharmonic for this method or had imaginary modes came out at 0.3 to 4 times the measured value."}, "notes": ["An element's sites are numbered in the order in which the structure lists them.", "Wavevectors q are in the reciprocal axes of the conventional cell.", "The vibrations are calculated without spin–orbit coupling, which can shift them with such heavy atoms.", "The remaining notes are on the crystal's structure and ground state.", "The gap of a halide in r²SCAN is typically 25 to 35% too narrow, by our tests."], "caution": "Some of these results are doubtful; see the notes after them.", "structure": {"cell": {"a": 6.854, "c": 3.837}, "sites": [["Rb", "2c", "1/3", "2/3", 0], ["Th", "1b", 0, 0, 0.5], ["F", "3f", 0.2201, 0, 0], ["F", "3g", 0.6657, 0, 0.5]], "relaxed_in": "r²SCAN", "starting_structure": "a measured one from the Crystallography Open Database"}, "values": {"conductivity_W_per_m_K": null}, "ground_state": {"method": "r²SCAN", "program": "dft", "energy_above_hull_meV_per_atom": 0, "magnetic_order": "none"}, "notes_on_the_results": {"notes": ["The conductivity isn't settled, since at 600 K the calculated widths of its phonons are on average 10.8% of their frequencies, and we trust this perturbation theory only up to 8%. The fitted force constants give no imaginary phonon.", "The solution itself came to 1.04 W/(m K), as a mean over directions. That and the figures below may be far off, and count as no values. In our tests, crystals that were too anharmonic mostly came out at 0.4 to 0.9 times their measured conductivities, but CuI at 4 times. The force constants were fitted to the forces in 100 randomly displaced supercells, with Born charges found by perturbation theory with r²SCAN.", "By direction, the solution came to 0.80 W/(m K) in the plane of a and b, and 1.53 along c.", "The heat capacity is 2.33 MJ/(m³ K). In displacements as large as classical thermal motion's, the cubic forces are 29% of the harmonic ones. The strongest bonds set that figure, which says little of a loosely held atom. Over all the modes, most of which carry little heat, the phonons' widths are on average 10.8% of their frequencies. Four-phonon collisions make 26% of the scattering of those that carry the heat.", "Half of the heat is carried by phonons below 49 cm⁻¹, and nine tenths below 219, in a spectrum that reaches 452. Half is carried by free paths of over 2.7 nm, in modes that hold 2.4% of the heat capacity. Half is carried by phonons that are faster than 1.9 km/s, and half by those that live longer than 1.5 ps. These medians follow whichever modes still carry the heat, so more scattering can raise them.", "By frequency, in steps of 50 cm⁻¹ from zero, the shares of the heat are 50, 25, 8, 4, 4, 2 and 3%, with 3% above 350. By branch, counted from the lowest at each wavevector, the first 6 carry 15, 27, 19, 4, 5 and 4%, and the other 21 together 25%.", "These are the 8 modes with the largest shares of the heat on this mesh of 1,215 wavevectors, each with its number of equivalent wavevectors, its frequency, speed and lifetime, and their joint share: branch 3 at q = (1/9, 0, 0), ×6, 22 cm⁻¹, 3.5 km/s, 12 ps, 4.8%; branch 2 at q = (1/9, 0, 1/15), ×12, 21 cm⁻¹, 2.4 km/s, 14 ps, 4.6%; branch 3 at q = (1/9, 0, 1/15), ×12, 31 cm⁻¹, 3.8 km/s, 4.9 ps, 3.8%; branch 3 at q = (0, 0, 1/15), ×2, 27 cm⁻¹, 4.3 km/s, 13 ps, 2.7%; branch 2 at q = (1/9, 0, 0), ×6, 12 cm⁻¹, 1.8 km/s, 24 ps, 2.5%; branch 2 at q = (1/9, 1/9, 1/15), ×12, 29 cm⁻¹, 2.5 km/s, 7.1 ps, 2.0%; branch 2 at q = (2/9, 0, 1/15), ×12, 31 cm⁻¹, 2.6 km/s, 5.3 ps, 1.5%; branch 2 at q = (2/9, 1/9, 1/15), ×24, 36 cm⁻¹, 2.6 km/s, 2.7 ps, 1.4%. The modes nearest Γ also stand for the longer waves that the mesh misses, so their shares, and those of the lowest frequencies, depend on the mesh. The four-phonon rates are sampled at random, so the lifetime and share of a mode that is scattered mostly that way can be far off.", "It would be 27% higher without four-phonon scattering, the same with one isotope of each element, and 1% lower by relaxation times, which treat every collision as resisting the flow. Tunnelling between modes gives 28% of it, or 0.29 W/(m K), which is left out of the shares of the heat above. Our own correction for the longest sound waves, which phono3py's mesh samples poorly, gives 7% of the conductivity. In grains of 100 nm, whose walls scatter every phonon, it is 0.97 W/(m K), or 93% as much. That includes 0.29 W/(m K) of tunnelling, which was calculated again with the walls' scattering added to the modes' widths. Of the heat in those grains, tunnelling aside, half is carried below 55 cm⁻¹ and nine tenths below 232, and the lowest three branches carry 58%. With tunnelling, the conductivity within such a grain is 0.73 W/(m K) along a, 0.73 along b and 1.45 along c. Tunnelling isn't calculated again for the mean values without four-phonon scattering and with one isotope of each element, but is held at 0.29 W/(m K).", "By the fitted force constants, the lowest optical mode at Γ is 52 cm⁻¹, moving the atoms mostly along c, with 100% of its kinetic energy on Rb; and the lowest mode of the waves that double the cell, at M, is 36 cm⁻¹, moving the atoms mostly along c, with 60% of its kinetic energy on Th, 22% on F (12% on F1) and 18% on Rb. Under 40 cm⁻¹ the fit can be off by tens of cm⁻¹, and can hide a weak instability. A mode can be low because its atoms are heavy, so these shares needn't show which atom is held most loosely.", "At 600 K its phonons are strongly damped. Heat then also shifts their frequencies, which is left out, and can change the value by a third or more.", "A separate calculation of its harmonic spectrum, by frozen waves, found no imaginary mode at its own wavevectors."]}, "run_times": {"this_property": ["Drawing of randomly displaced supercells: 1 s on 4 vCPUs (AMD EPYC).", "r²SCAN single point, 92 runs: from 7 s (27 atoms, 2×2×2 k-mesh) to 21 s (36 atoms, 2×2×2 k-mesh) on 4 vCPUs (AMD EPYC), summing to 24 min.", "r²SCAN single point, 12 runs (45 atoms): from 6 s (8 k-points) to 14 s (2×2×2 k-mesh) on 16 vCPUs (AMD EPYC), summing to 2.0 min.", "r²SCAN DFPT permittivity and Born charges with their ground state (9 atoms, 96 k-points, further k-points of its own for the field's response): 16 s on 4 vCPUs (AMD EPYC).", "phono3py and FourPhonon, phonon Boltzmann transport with three-phonon scattering and randomly sampled four-phonon processes, after a fit of force constants to given forces (9 atoms, 1,215 three-phonon q-points): 4.4 min on 16 vCPUs (AMD EPYC).", "Together these used 3.3 vCPU-hours."]}}